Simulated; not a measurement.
{"material": "amorphous Si₈₉Al₁₁ oxynitride with 39% N", "nominal_atomic_percent": {"Al": 4.19, "N": 24.16, "O": 37.79, "Si": 33.87}, "how_its_cells_were_made": "The learned potential PET-MAD-S 1.6 cooled 6 melts of about 100 atoms (starting temperature 3800 to 4400 K) at 84 to 96 K/ps, with its pressure corrected to DFT's, to 45% of their starting temperature, and then to 300 K in a few ps. VASP, in r²SCAN+rVV10 without spin, then relaxed each glass's atoms and volume at 0 K. Springs kept the hot anions from pairing. So fast a quench leaves more disorder than a real glass has, and the composition may really crystallise or unmix.", "cell": "Number 2 of 6. One cell's values scatter about the glass's.", "atoms_in_the_cell": {"Al": 4, "N": 24, "O": 38, "Si": 34}, "structure": {"method": "A learned potential's quench, last relaxed in r²SCAN+rVV10 by our DFT code.", "cubic_cell_side_angstrom": 10.802, "positions_angstrom": {"Al": [[5.62, 10.15, 10.33], [9.68, 7.8, 3.21], [5.61, 8.41, 5.36], [8.15, 10.12, 3.6]], "N": [[10.78, 2.82, 0.1], [5.16, 7.13, 6.66], [9.88, 0.47, 8.82], [1.65, 9.42, 4.46], [9.46, 9.06, 4.69], [7.09, 10.43, 9.16], [3.79, 0.78, 5.24], [7.88, 2.13, 9.89], [0.41, 5.63, 10.63], [8.1, 6.8, 6.26], [8.26, 1.02, 7.01], [6.71, 0.1, 4.5], [9.63, 6.13, 4.03], [4.42, 5.55, 3.78], [0.12, 8.18, 6.5], [5.12, 1.04, 10.74], [0.68, 5.09, 2.17], [8.86, 4.37, 0.62], [0.46, 7.83, 2.21], [4.47, 0.74, 2.6], [6.03, 9.78, 6.78], [2.91, 5.45, 6.31], [1.73, 6.52, 4.15], [3.99, 5.27, 8.53]], "O": [[2.45, 1.43, 0.87], [3.81, 9.74, 0.62], [7.05, 5.02, 4.59], [8.6, 9.15, 7.31], [5.05, 7.39, 1.11], [9.09, 4.25, 5.95], [0.59, 4.12, 4.81], [9.8, 2.01, 4.66], [0.19, 0.06, 6.23], [9.25, 9.25, 10.64], [6.66, 9.6, 0.83], [8.82, 0.56, 2.64], [5.96, 5.47, 10.42], [4.06, 0.64, 7.95], [8.52, 3.2, 2.89], [5.49, 3.2, 9.36], [9.67, 4.16, 8.9], [6.36, 7.5, 4.04], [6.73, 5.49, 2.15], [2.46, 7.44, 8.02], [0.4, 0.06, 0.31], [3.33, 2.9, 7.03], [0.24, 1.83, 2.41], [8.43, 8.75, 2.39], [3.26, 9.37, 6.7], [4.72, 9.16, 9.09], [6.95, 7.69, 8.53], [5.81, 1.85, 6.47], [1.45, 4.27, 8.37], [3.17, 8.29, 2.69], [6.63, 5.13, 7.93], [4.45, 9.4, 4.44], [10.69, 2.44, 6.95], [10.77, 6.47, 8.21], [0.6, 8.97, 9.13], [6.46, 3.13, 1.13], [7.69, 7.24, 0.48], [2.47, 7.19, 0.54]], "Si": [[10.62, 4.39, 0.88], [3.91, 0.66, 1.09], [0.23, 9.49, 5.42], [9.55, 1.9, 3.07], [0.82, 1.52, 0.88], [6.19, 2.3, 10.53], [3.09, 10.02, 5.21], [10.01, 0.96, 7.17], [4.2, 1.62, 6.66], [7.68, 3.98, 1.73], [9.22, 8.11, 6.25], [6.83, 0.59, 6.16], [6.0, 5.94, 3.75], [0.2, 5.11, 9.02], [4.45, 9.9, 7.72], [1.06, 6.55, 1.12], [7.15, 9.22, 8.04], [8.49, 5.52, 5.16], [6.32, 6.48, 0.77], [3.71, 6.57, 7.4], [3.63, 8.19, 1.15], [8.02, 8.81, 0.78], [10.46, 10.07, 9.91], [0.4, 5.43, 3.82], [2.86, 4.32, 7.6], [9.2, 3.2, 10.15], [0.86, 7.81, 8.0], [5.02, 0.27, 4.0], [5.5, 4.76, 9.05], [6.71, 6.62, 7.33], [10.28, 3.23, 5.61], [3.12, 5.73, 4.7], [1.74, 8.06, 3.34], [8.17, 0.83, 8.8]]}}, "density": {"method": "The volume that VASP's r²SCAN+rVV10 gave after the learned potential's quench.", "known_error": "It was 4% from the measured density (root mean square) in 45 oxide glasses and dense films.", "g_per_cm3": 2.64}, "thermal_conductivity": {"method": "Calculated by the harmonic theory of Allen and Feldman, in r²SCAN+rVV10 without spin, by our plane-wave PAW DFT code. That relaxed the cell's atoms again at its volume, to 0.003 eV/Å, and found its force constants by perturbation theory, at 500 eV and Γ. They were interpolated to 4×4×4 wavevectors, with the long-ranged forces of the Born charges. A mode's diffusivity sums its couplings to the others by the heat flux, and we gave that sum's delta function a Gaussian's standard deviation of 1.6 meV, which is four spacings of the lower half of the modes. The modes have Bose–Einstein statistics, and the structure is frozen at every temperature. Anharmonicity, the long free paths of sound waves, any electrons' heat and a film's interfaces are left out.", "known_error": "It usually reads low, and it failed its check on films. For about 55 bulk oxide glasses at room temperature, it gave a median 0.8 of the measured value, and 0.65 to 1.1 for eight in ten. About a quarter of those were measured as diffusivities, which we multiplied by our own heat capacities. For 19 oxide and nitride films the median was 0.8 too, but that range was 0.5 to 1.6, and it predicted the changes between one laboratory's films no better than assuming none. In–Zn and In–Ga–Zn oxides read 0.45 to 0.75, and no oxide of Hf or Zr could be checked. Other temperatures are nearly unchecked, and the cold values can be much lower still, as Si₃N₄'s was at 100 K.", "at_300_k_w_per_m_k": 1.06, "along_x_y_and_z_at_300_k_w_per_m_k": [1.1, 1.04, 1.02], "by_temperature_w_per_m_k": {"100 K": 0.44, "150 K": 0.668, "200 K": 0.837, "250 K": 0.961, "300 K": 1.06, "400 K": 1.18, "500 K": 1.26, "600 K": 1.31}}, "dielectric_response": {"method": "Perturbation theory in r²SCAN+rVV10 by our DFT code, on a shifted 2×2×2 mesh, with the ions' part from the harmonic modes at Γ. One soft mode can dominate that part in a cell.", "known_error": "These weren't themselves checked against measurements. In 356 oxide cells both constants were a median 2% above those of a method in VASP, whose static constant erred by about 25% against measured oxides. That one was 1.6 to 1.8 times too high for five of nine films with much La or Zr, and only 0.4 to 0.6 of the four highest measured constants, those of Nb₂O₅, SrTa₂O₆, LaLuO₃ and a bismuth borate.", "electronic_dielectric_constant": 2.88, "static_dielectric_constant": 5.58, "mean_born_charges_e": {"Al": 2.65, "N": -2.12, "O": -1.79, "Si": 3.18}}, "run_times": ["r²SCAN+rVV10 relaxation, perturbation theory with a field and Allen–Feldman sums in our DFT code (100 atoms): 360 s on 16 vCPUs (AMD EPYC)."]}